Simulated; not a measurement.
{"formula": "InAlN2", "space_group": "I-42d", "property": "point defect", "of": {"defect": "Tb on In's site"}, "method": {"name": "r²SCAN supercell at one k-point, searched from several starting structures in PBEsol, relaxed in VASP, given its energies by single points in our DFT code, corrected for its size, and set against HSE06's band edges, with the 4f electrons of Tb held in the core, as many as Tb³⁺ has", "program": "VASP 6.6.1 for the supercells' structures, with our DFT code for their energies, our DFT code for the band edges and the permittivity, and pydefect 0.10.1 for the correction", "known_error": "This sort of defect wasn't checked systematically, but donors' levels deeper than 0.1 eV were 0.4 eV from measured ones on average, and anion vacancies' 0.6 eV; any level at which the 4f shell of Tb gains or loses an electron is missing, and so is any charge that needs one, and localised holes were up to 0.8 eV too deep; formation energies were 0.5 eV off for Schottky and Frenkel pairs, nearly all in halides, and a like calculation of neutral oxygen vacancies was 0.8 eV off. All those tests but the oxygen vacancies' had VASP's energies for the supercells, and not our DFT code's. The cells weren't relaxed again in our DFT code, which would usually change the energies only slightly."}, "notes": ["Charges from +2 to −2 were calculated, in a supercell of 80 atoms whose images lie 10.3 Å apart. There, at one mean-value k-point, away from Γ, VASP relaxed 13 defect structures with PBEsol, and then, with r²SCAN, the best at each charge that the defect held. A relaxation stops, often at its first step in the second functional, once it is predicted to gain under 4 meV more in the first or 8 meV in the second, and that gain is counted. One that runs out of steps may have up to 50 meV left. The size correction (after Kumagai and Oba) uses a static permittivity of 10.1 to 10.4 by axis.", "The 4f electrons of Tb are held in the core, so any band edge, level or trapping that they would bring is left out.", "An electron that might trap itself beside it wasn't sought. Only the nearest neighbours are listed, so longer bonds may be left out. HSE06 often makes so wide a gap too narrow, by a few tenths of an eV or, in the widest, by over 2 eV, so levels may lie further from one edge or both than is given, and one just inside the true gap may be missed. The edges' error also passes into the formation energies of charged states, and of those with a shallow or localised carrier.", "The remaining notes are on the crystal's structure and ground state.", "The gap in r²SCAN is typically 20 to 30% too narrow, by our tests."], "caution": "Some of these results are doubtful; see the notes after them.", "values": {"host_band_gap_eV": 2.54, "stable_charges": null, "transition_levels": [{"charges": "+1/0", "above_valence_band_eV": null, "below_conduction_band_eV": null}], "formation_energy_with_fermi_level_at_valence_band_top_eV": {"+2": null, "+1": 0.87, "0": 1.01}, "formation_energy_with_fermi_level_in_mid_gap_eV": 1.01, "growth_for_these_energies": {"chemical_potentials_from_elements_at_0_K_eV": {"Tb": -3.68, "In": 0.0}, "in_equilibrium_with": ["the phases into which the crystal would decompose, in its place", "elemental In", "solid AlN from the Materials Project", "solid TbN from the Materials Project"]}, "unpaired_electrons_outside_4f_shells": {"+1": 1, "0": 0}}, "structure": {"cell": {"a": 4.707, "c": 9.184}, "sites": [["In", "4a", 0, 0, 0], ["Al", "4b", 0, 0, 0.5], ["N", "8d", 0.2985, 0.25, 0.125]], "relaxed_in": "r²SCAN", "starting_structure": "a calculated one from the Alexandria database"}, "ground_state": {"method": "r²SCAN", "program": "our DFT code", "energy_above_hull_meV_per_atom": 35, "magnetic_order": "none"}, "notes_on_the_results": {"notes": ["Aligned by the mean electrostatic potential, HSE06's valence-band top lies 0.59 eV below r²SCAN's, and its conduction-band bottom 0.11 eV above r²SCAN's, whose gap is 1.84 eV with the supercell's settings. Unless it is said below, a deep level stays put while those edges move, so its depth changes by that edge's shift.", "The formation energies and levels are from single points in our DFT code with r²SCAN, at the same k-point, on the structures that VASP relaxed: the perfect cell's and the defect's at charges of +2, +1 and 0, and also as the trapped hole distorts it. The elements' energies are our DFT code's too, as the chemical potentials are. The structures, the spins and the orbitals that decide which states count are VASP's. So are r²SCAN's own gap and band edges above. Our DFT code holds the 4f electrons of Tb in the core too, with an f projector that was set by agreement with VASP.", "At the level (+1/0) the hole is localised on and around one N (one with 2 Al, 1 In and 1 Tb neighbours). Its energy is taken from the orbital that it empties, in the distorted cell with that orbital filled, since r²SCAN would spread it out, and moves with the valence-band top from r²SCAN to HSE06.", "At a charge of 0, it has 4 N at 2.26 Å, where In had 4 N at 2.16 Å. At a charge of +1 the defect has the localised hole. 43% of its orbital is on one N, with 21% on one Tb and 9% on another N nearby. The first N's 2 bonds to Al, of 1.89 Å, lengthen by 0.04 Å, its bond to In, of 2.16 Å, lengthens by 0.06 Å, and its bond to Tb, of 2.26 Å, lengthens by 0.04 Å.", "By these energies the crystal can't form from N₂ at 1000 K and 1 bar (−1.03 eV for N), so, of the growths that its competing phases allow, the one that needs the least of that gas is taken, whether or not it is the best. These energies put the crystal 35 meV per atom above its competing phases of other formulas, so it is taken as level with them, which narrows the chemical potentials' range or fixes them.", "These further numbers aren't settled. The distortion that traps the hole costs 0.50 eV, so that its light would peak at 1.90 eV.", "With two or more holes, this defect may have a lower structure than the search found, since the atoms around it can then bond or move in more ways than were tried. So the values that this is likeliest to change aren't given, and the others are for the structures that were found.", "The remaining notes are on the crystal's structure and ground state.", "Another structure of this formula, one from the Materials Project in space group Pna2_1, lies 22 meV per atom below the crystal."]}, "run_times": {"this_property": ["Our DFT code, r²SCAN single point, 2 runs: 5 s (8 atoms, 5×5×5 k-mesh) and 23 s (80 atoms, 1 k-point) on 4 vCPUs.", "Our DFT code, r²SCAN single point, 4 runs (80 atoms, 1 k-point): from 14 s to 26 s (spin-polarised, charged cell) on 16 vCPUs (Intel Xeon), summing to 69 s.", "Our DFT code, HSE06 single point (8 atoms, 5×5×5 k-mesh): 16 s on 16 vCPUs (AMD EPYC).", "Our DFT code, r²SCAN single point with band energies, 2 runs (8 atoms, 6×6×6 k-mesh): 7 s (bands at 4 k-points) and 9 s (bands at 20 k-points) on 4 vCPUs.", "Our DFT code, r²SCAN DFPT Γ-point phonons, permittivity and Born charges with their ground state (8 atoms, 128 k-points, further k-points of its own for the field's response): 21 s on 16 vCPUs (AMD EPYC).", "pydefect, finite-size charge corrections, 17 runs: 2 to 3 s each on 4 vCPUs, summing to 37 s.", "Its runs, timed or not, include those on the perfect crystal, and any on an element, but not those behind its hull of competing phases."]}}